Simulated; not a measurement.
{"formula": "HfB2", "space_group": "P6/mmm", "property": "the elastic constants, and the bulk, shear and Young's moduli, in HSE06", "method": {"name": "small strains in HSE06, starting from the crystal as relaxed in HSE06", "program": "dft", "run_in": "HSE06", "as_run": ["The DFT code strained the relaxed crystal in HSE06. Its stresses are corrected for a coarse k-mesh by runs of r²SCAN. r²SCAN has next to no gap there, so that correction is rough."], "in_general": "The crystal is relaxed in HSE06, with D3 dispersion if its ground state is in HSE06+D3 or has layers, chains or molecules, and strained slightly along each independent direction, in its magnetic order. Each cell's atoms are relaxed on a coarse k-mesh, and r²SCAN's change of stress on a fine one corrects for that, except in magnetic, correlated or nearly gapless insulators. The moduli are Hill's means at 0 K. The DFT code relaxes the crystal and each strained cell's atoms, and gives the stresses. Our own scripts combine them and fit the constants."}, "caution": "Some of these results are doubtful; see the notes after them.", "values": {"bulk_modulus_in_HSE06_in_GPa": 262, "shear_modulus_in_HSE06_in_GPa": 263, "Young's_modulus_in_HSE06_in_GPa": 591}, "structure": {"cell": {"a": 3.135, "c": 3.478}, "sites": [["Hf", "1a", 0, 0, 0], ["B", "2d", "1/3", "2/3", 0.5]], "relaxed_in": "HSE06", "starting_structure": "a measured one from the Crystallography Open Database"}, "notes_on_the_results": {"notes": ["The DFT code strained the relaxed crystal in HSE06. Its stresses are corrected for a coarse k-mesh by runs of r²SCAN. r²SCAN has next to no gap there, so that correction is rough.", "Elastic constants in GPa (atoms relaxed under strains of about 2%, x along a and y in the plane of a and b): C₁₁ = 639, C₁₂ = 62.8, C₁₃ = 120, C₃₃ = 479, C₄₄ = 279.", "A polycrystal, by Hill's mean: bulk modulus 262 GPa, shear modulus 263 GPa, Young's modulus 591 GPa, Poisson's ratio 0.12.", "With 1,210 k-points on the coarse mesh in place of 900, the bulk and shear moduli are 262 and 262 GPa, and single strains' stiffnesses move by up to 1%.", "Held at the hybrid's lattice and not its own, and with its atoms relaxed, r²SCAN gives a bulk modulus of 258 GPa and a shear modulus of 253 GPa."], "on_the_method": {"caveats": ["With 1,210 k-points on the coarse mesh in place of 900, the bulk and shear moduli are 262 and 262 GPa, and single strains' stiffnesses move by up to 1%."]}}, "run_times": {"this_calculation": ["r²SCAN relaxation in a fixed cell for the elastic constants, 5 runs (3 atoms, 11,109 k-points): from 4 s (1 step) to 29 s (3 steps) on 16 vCPUs (AMD EPYC), summing to 69 s.", "HSE06 relaxation in a fixed cell for the elastic constants, 4 runs (3 atoms, 900 k-points, 1 step): 14 to 48 s each on 16 vCPUs (AMD EPYC), summing to 1.9 min.", "r²SCAN single point for the elastic constants, 10 runs (3 atoms): from 2 s (900 k-points) to 5 s (11,109 k-points) on 4 vCPUs (AMD EPYC), summing to 31 s.", "r²SCAN single point for the elastic constants, 2 runs (3 atoms, 11,109 k-points): 8 to 16 s each on 16 vCPUs.", "HSE06 single point for the elastic constants, 4 runs (3 atoms, 1,210 k-points): 22 to 92 s each on 16 vCPUs (AMD EPYC), summing to 3.4 min.", "Together these used 1.9 vCPU-hours."]}}